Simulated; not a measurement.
{"formula": "KTl2SeF", "space_group": "P2_1/m", "property": "band gap", "method": {"name": "HSE06, without phonons or spin–orbit coupling, but for the values that name the coupling", "program": "dft", "known_error": "In our tests on 150 semiconductors to which it gave 1 to 4 eV, HSE06 missed the measured gap by 0.3 eV on average, and was up to about 1 eV too narrow in ionic ones."}, "notes": ["HSE06's band edges were sought on its k-mesh, at points where the ground state's bands lie at or near their edges, and where its own levels pointed to a narrower gap. So a place that symmetry doesn't fix is usually taken from those bands, and is only rough.", "The change that spin–orbit coupling makes to the gap is from HSE06 made self-consistent with it.", "In our tests on five halides of Tl or Pb, HSE06's gap with the coupling was 0.4 to 1.0 eV narrower than the measured one.", "Coordinates of k are in the reciprocal axes of the conventional cell."], "values": {"band_gap_eV": 1.6, "gap_type": "indirect", "valence_top_at": "near k = (0.11, 0, −0.19)", "conduction_bottom_at": "near k = (0, 0.36, 0.46)", "least_direct_gap_eV": 2.19, "least_direct_gap_at": "near k = (0.11, 0, 0.08)", "band_gap_with_spin_orbit_eV": 1.49, "least_direct_gap_with_spin_orbit_eV": 2.05}, "structure": {"cell": {"a": 7.035, "b": 4.109, "c": 9.529, "beta": 89.17}, "sites": [["K", "2e", 0.2149, 0.25, 0.4789], ["Tl", "2e", 0.1306, 0.25, 0.8632], ["Tl", "2e", 0.6425, 0.25, 0.854], ["Se", "2e", 0.6098, 0.25, 0.2727], ["F", "2e", 0.9143, 0.25, 0.6535]], "relaxed_in": "r²SCAN+rVV10", "starting_structure": "a calculated one from the Alexandria database"}, "ground_state": {"method": "r²SCAN+rVV10", "program": "dft", "energy_above_hull_meV_per_atom": 87, "band_gap_eV": 1.32, "band_gap_with_spin_orbit_eV": 1.22, "magnetic_order": "none"}, "run_times": {"this_property": ["HSE06 single point with band energies, 2 runs (10 atoms): 11 s (18 k-points, bands at 3 k-points) and 46 s (72 k-points, bands at 9 k-points) on 16 vCPUs (Intel Xeon).", "HSE06+SOC single point with band energies (10 atoms, 18 k-points, bands at 3 k-points): 1.7 min on 16 vCPUs (Intel Xeon).", "Together these used 42 vCPU-minutes."]}}